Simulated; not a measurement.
{"step": "(Cp)* → cyclo[CCHCHCHCH]* + H*", "covered_by": "CH3*, 6 in the cell, or 5.2 a nm²", "abbreviations": {"Cp": "cyclopentadienyl, C5H5"}, "face": "NiSi₂(111)", "about": "Part of a network of reactions for the thermal atomic layer deposition of NiSi2 on itself. The slab was cut from the crystal at rev-vdW-DF2's lattice (a = 5.437 Å), and is 10.9 Å thick, with its lowest 50% of atoms held and Si outermost. In rev-vdW-DF2 it had the lowest surface energy of 18 endings of 9 low-index faces that aren't polar, each in its smallest cell, at chemical potentials midway between those of the film's equilibria with its two neighbouring solids. In rev-vdW-DF2's tests of this slab with Cl, CO and an adatom, a finer k-mesh than the energies' moved an energy of adsorption by up to 0.02 eV (2.5%), a wider cell (where the site was the same) by 0.009 eV (1.1%), and more held layers by 0.01 eV (1.2%), where the percentages are of those energies' mean size.", "method": "Plane-wave PAW DFT in our DFT code. rev-vdW-DF2 made the structures and vibrations, from starts that learned potentials proposed, and r²SCAN+rVV10, optB88-vdW and RPBE are single points on those structures. optB88-vdW is close kin to rev-vdW-DF2, so their agreement shows little. RPBE has no dispersion, so it binds large fragments too weakly, to the slab and to each other. A star marks what is adsorbed. Energies are electronic, with no zero-point energy unless they say so. PET-MAD ran with D3 dispersion. The slab is Ni36Si72, with its lowest 54 atoms held, in a cell of 1.15 nm² by 30 Å, with a dipole correction. Its k-mesh is 2×2 shifted for structures and 3×3 shifted for energies, which are extrapolated from a Gaussian smearing of 0.2 eV. Each energy had a search for lower electronic states. rev-vdW-DF2's also tested for a magnet, and the other methods have spin only where it found one. In a bond or a structure the slab's atoms are marked (s) and the layer's (l), and z is from the slab's highest atom under the layer alone. Atoms count as bonded within 1.22 times the sum of their covalent radii plus 0.1 Å, and hollows of different stacking aren't told apart. Wavenumbers are with the slab held still, so by the reduced mass the stretch of a bond to one of its atoms is too low, by up to about half where that atom is much the lighter. The layer is held still too, so the stretch of a heavy atom's bond to one of its light atoms can be several times too low. The layer's copies are spectators, and whatever the equation names is added to them. Every structure has that same count, which stay whole on the slab but are arranged anew, and its energy is taken against the layer alone, as its own search arranged it, which needn't be the lowest way. What is added can squeeze the spectators into the rest of a small cell, which can cost more than on a wide face at this coverage. Only a metal atom that is added, bare or in a complex, may bond to spectators, and not if one of its ligands is their like. Any other bond to one counts as another species, and so as another step. Whether such a layer would form, or last at a process's temperature, isn't tested here. Each reactant and product is at its lowest found, in a cell of its own with the whole layer.", "the_layer_alone_in_rev-vdW-DF2": {"copies_by_their_bonds": {"C to 1 Si": 6}}, "search": "The learned potential PET-MAD began 18 scans and 40 guesses with the bonds half made, tried tops in 64 further arrangements of the spectators, and refined the lowest. DFT tried 3 of its lowest paths, and a lower one may exist. Moves between sites, of the spectators too, are taken to be faster than the step.", "known_errors": ["Against 15 barriers of small molecules on Ru, Rh, Ir and NiAl, derived from measurements (three are those of functionals that match molecular beams, one of them RPBE), the mean absolute error was 0.41 eV (46% of the mean size) in rev-vdW-DF2, 0.50 (55%) in r²SCAN+rVV10, 0.35 (39%) in optB88-vdW and 0.16 (18%) in RPBE. On average rev-vdW-DF2 put the 7 from the gas 0.56 eV (77%) too low, the 5 splittings on the surface 0.29 eV (31%) too low and the 3 recombinations 0.28 eV (22%) too high. In rev-vdW-DF2, 29 differences between them of over 0.2 eV (0.87 on average) were 58% off, and 86% had the right sign. So rev-vdW-DF2 missed our pass mark (0.2 eV and 25%, with differences under 50% off and 85% right in sign). RPBE met it. Trends between faces are barely tested. No measured case had a halogen, a precursor or a large ligand, or was on Mo or a silicide.", "That check is of clean faces. Among spectators only two values were checked, water's binding among O on Ru and CO's barrier to burning among O on Rh (with 0.44 of a layer, against the measured 0.5), and the mean absolute error was 0.18 eV (20% of the mean size) in rev-vdW-DF2, 0.33 (37%) in r²SCAN+rVV10, 0.18 (21%) in optB88-vdW and 0.27 (30%) in RPBE. These are too few for a pass.", "A lower arrangement may exist. A fragment that is no step's reactant has seldom had such a start.", "Of 161 random states and tops on covered faces, a search twice as long from another seed found one lower by over 0.1 eV for 29 (18%), by 1.12 eV at most, and only a higher one for 25. It found one for 1 of the 2 that had none.", "In 14 random cases with no spin in the narrower cells, VASP's r²SCAN+rVV10 gave the saddles' heights over their two ends within 0.008 eV of this program's on average (1.0% of their mean size), and 0.04 eV at worst."], "outcome": "The top is a saddle that was converged on DFT's forces, with a negative curvature along its mode. DFT relaxations from its two sides gave the structures before and after it. Those could stop at 0.05 eV/Å, so either may be a shelf and no true minimum.", "top_above_the_reactants_eV": {"covered": {"rev-vdW-DF2": 1.25, "r²SCAN+rVV10": 1.14, "optB88-vdW": 1.4, "RPBE": 1.49, "range": "0.35 eV, 27% of their mean size (0.26 eV without RPBE)"}, "clean": {"rev-vdW-DF2": 1.33, "r²SCAN+rVV10": 1.25, "optB88-vdW": 1.44, "RPBE": 1.5}}, "top_above_the_products_eV": {"covered": {"rev-vdW-DF2": 1.23, "r²SCAN+rVV10": 1.3, "optB88-vdW": 1.28, "RPBE": 1.22, "range": "0.08 eV, 6% of their mean size (0.07 eV without RPBE)"}, "clean": {"rev-vdW-DF2": 1.25, "r²SCAN+rVV10": 1.33, "optB88-vdW": 1.31, "RPBE": 1.25}}, "reaction_energy_eV": {"covered": {"rev-vdW-DF2": 0.02, "r²SCAN+rVV10": -0.16, "optB88-vdW": 0.12, "RPBE": 0.27, "range": "0.43 eV, 302% of their mean size (0.28 eV without RPBE)", "signs": "differ"}, "clean": {"rev-vdW-DF2": 0.08, "r²SCAN+rVV10": -0.07, "optB88-vdW": 0.13, "RPBE": 0.25}}, "rise_of_the_top_from_the_clean_face_eV": {"rev-vdW-DF2": 0.53, "r²SCAN+rVV10": 0.48, "optB88-vdW": 0.54, "RPBE": 0.87, "range": "0.39 eV, 64% of their mean size (0.06 eV without RPBE)", "signs": "agree"}, "rates": {"about": "By transition-state theory, at kT/h over the highest in free energy of the top and the two sides, with no tunnelling, diffusion or count of equivalent paths. Where two fragments meet, a constant is per site, and is to be multiplied by both coverages. The adsorbate's atoms vibrate harmonically on a rigid slab, with imaginary modes and those under 50 cm⁻¹ raised to that, which understates the entropy of what is loosely bound. They leave out the layer's own vibrations and the entropy of its arrangements.", "°C": [200, 300, 400], "forward": {"rev-vdW-DF2_zero_point_change_to_the_top_eV": -0.18, "rev-vdW-DF2_prefactor_over_the_top_at_300_°C_per_s": "1.1e+12", "log10_rate_constant_per_s": {"rev-vdW-DF2": [0.6, 2.6, 4.0], "r²SCAN+rVV10": [1.7, 3.5, 4.8], "optB88-vdW": [-1.1, 1.3, 2.9], "RPBE": [-2.0, 0.5, 2.3], "range": [3.7, 3.0, 2.5], "range_without_RPBE": [2.8, 2.2, 1.9]}}, "backward": {"rev-vdW-DF2_zero_point_change_to_the_top_eV": -0.05, "rev-vdW-DF2_prefactor_over_the_top_at_300_°C_per_s": "9.9e+12", "log10_rate_constant_per_s": {"rev-vdW-DF2": [0.4, 2.6, 4.2], "r²SCAN+rVV10": [-0.4, 2.0, 3.7], "optB88-vdW": [-0.2, 2.2, 3.8], "RPBE": [0.5, 2.7, 4.3], "range": [0.9, 0.7, 0.6], "range_without_RPBE": [0.8, 0.6, 0.5]}}}, "in_rev-vdW-DF2": {"apart": {"(Cp)*": "C to 1 Si", "cyclo[CCHCHCHCH]*": "C to 1 Ni and 1 Si; C to 1 Si (×2)", "H*": "H to 1 Si"}, "along_the_path": {"before": {"eV_against_the_top_on_the_structures_mesh": -0.8, "parting_C9–H10_Å": 1.11, "bonded": "C to 1 Si (×2); C to 1 Ni"}, "top": {"eV_against_the_top_on_the_structures_mesh": 0.0, "parting_C9–H10_Å": 1.71, "bonded": "C to 1 Si (×2); C to 1 Ni and 1 Si; H to 1 Si"}, "after": {"eV_against_the_top_on_the_structures_mesh": -0.67, "parting_C9–H10_Å": 2.7, "bonded": "C to 1 Si (×2); C to 1 Ni and 1 Si; H to 1 Si"}}, "at_the_top": {"bonds_to_the_slab_Å": {"C1–Si(s)": [2.04], "C7–Si(s)": [2.04], "C9–Ni(s)": [1.95], "C9–Si(s)": [2.31], "H10–Si(s)": [1.58]}, "own_bonds_Å": {"C1–C3": 1.48, "C3–C5": 1.36, "C5–C7": 1.48, "C1–C9": 1.5, "C7–C9": 1.5}, "bader_charge_e": -1.56, "bader_charges_e": {"C1": -0.46, "C3": -0.04, "C5": -0.04, "C7": -0.46, "C9": -0.3}, "work_function_eV": {"the_layer_alone": 4.17, "with_it": 3.75}, "wavenumbers_cm-1": "891i 132 136 194 206 278 354 586 595 635 722 764 791 834 876 903 923 984 1011 1080 1083 1194 1218 1319 1525 1703 3015 3027 3087 3109", "to_the_nearest_spectators_Å": ["H8–H(l) 1.79", "H2–H(l) 2.09", "C3–H(l) 2.51"], "structure_Å": "C1 0.00 0.00 1.72; H2 -1.00 0.38 1.97; C3 0.99 -0.04 2.82; H4 1.12 0.78 3.53; C5 1.68 -1.20 2.81; H6 2.46 -1.48 3.52; C7 1.22 -2.08 1.71; H8 1.05 -3.13 1.98; C9 0.08 -1.35 1.08; H10 -1.34 -2.19 1.53; Si(s) 0.31 1.00 -0.03; Si(s) 2.26 -2.37 -0.02; Ni(s) 0.21 -1.30 -0.86; Si(s) -1.67 -2.40 0.00; H(l) 0.63 -4.83 2.34; H(l) -3.03 0.01 2.25; H(l) 3.19 1.04 2.28"}}, "run_times": ["a search for a fragment's layers with the learned potential PET-MAD (180 atoms): 7,710 s on 16 vCPUs (AMD EPYC).", "anneals by molecular dynamics, and relaxations with a learned potential, and not DFT (132 atoms): 97 s on one shared H100.", "relaxations with a learned potential, and not DFT (132 atoms): 1 s on one shared H100.", "rev-vdW-DF2 relaxation of a slab in our DFT code, 3 runs (132 atoms): 87 to 113 s each on 16 vCPUs (AMD EPYC).", "rev-vdW-DF2 single point on a slab in our DFT code, with a search for lower electronic states, 4 runs (132 to 142 atoms): 112 to 575 s each on 16 vCPUs (AMD EPYC, Intel Xeon).", "a search for a fragment's poses with the learned potential PET-MAD (118 atoms): 851 s on 16 vCPUs (AMD EPYC).", "a search for a step's saddles with the learned potential PET-MAD, 2 runs (118 to 142 atoms): 1,929 to 2,239 s each on 16 vCPUs (AMD EPYC, Intel Xeon).", "a search for a fragment's poses among spectators with the learned potential PET-MAD (142 atoms): 595 s on 16 vCPUs (Intel Xeon).", "rev-vdW-DF2 search for a saddle and its ends in our DFT code, with the learned potential PET-MAD choosing the steps (142 atoms): 1,805 s on 16 vCPUs (Intel Xeon).", "r²SCAN+rVV10 single point on a slab in our DFT code, with a search for lower electronic states, 2 runs (132 to 142 atoms): 287 to 295 s each on 16 vCPUs (AMD EPYC, Intel Xeon).", "optB88-vdW single point on a slab in our DFT code, with a search for lower electronic states, 2 runs (132 to 142 atoms): 141 to 144 s each on 16 vCPUs (Intel Xeon).", "RPBE single point on a slab in our DFT code, with a search for lower electronic states, 2 runs (132 to 142 atoms): 95 to 96 s each on 16 vCPUs (AMD EPYC, Intel Xeon).", "rev-vdW-DF2 force constants of an adsorbate by finite differences in our DFT code, 2 runs (142 atoms): 1,118 to 1,460 s each on 16 vCPUs (Intel Xeon)."]}